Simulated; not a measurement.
{"formula": "VNi14Ge", "space_group": "P4/mmm", "property": "magnetic ground state among collinear orders", "method": {"name": "r²SCAN", "program": "dft", "known_error": "On metals of V to Ni other than oxides and halides in our tests, it told rightly whether a magnet has a net moment or is an antiferromagnet in 82 of 96, made strong magnets' net moments 14% too large on average, and gave moments to 13 of 22 that have no magnetic order. Its competing phases and elements may have used any of our builds. Put on one zero, their energies agreed within 0.13 meV per atom in nine of ten, but about one magnetic run in fifty ended in another state."}, "notes": ["The moments are spins alone, and a site's is that within a sphere whose radius is about 0.4 of its atom's shortest bond.", "A label such as Ni1 counts that element's sites, in the structure's order.", "Moments that are too large can reverse the polarisation's sign, as they do in iron.", "In our tests r²SCAN made most magnetic metals' net moments too large, a few by over half. A weak moment can be several times too large, and even a large one may not be real."], "caution": "Some of these results are doubtful; see the notes after them.", "values": {"magnetic_order": "ferrimagnetic", "kind_of_order_is_decided_in_this_method": true, "net_moment_μB_per_formula_unit": 6.21, "magnetisation_T": 0.42, "site_moments_μB": {"V": -0.71, "Ni1": 0.93, "Ni2": 0.77, "Ni3": 0.74, "Ni4": 0.23, "Ni5": 0.51}, "list_of_orders": [{"order": "the ground state's order (spins opposed in all of the Ni5–V pairs at 2.48 Å)", "energy_meV_per_magnetic_atom": -2.5}, {"order": "no moments", "energy_meV_per_magnetic_atom": 39}]}, "structure": {"cell": {"a": 4.967, "c": 6.975}, "sites": [["V", "1a", 0, 0, 0], ["Ni", "1b", 0, 0, 0.5], ["Ni", "1d", 0.5, 0.5, 0.5], ["Ni", "2e", 0, 0.5, 0.5], ["Ni", "2f", 0, 0.5, 0], ["Ni", "8r", 0.249, 0.249, 0.2521], ["Ge", "1c", 0.5, 0.5, 0]], "relaxed_in": "r²SCAN", "starting_structure": "a calculated one from the Alexandria database"}, "ground_state": {"method": "r²SCAN", "program": "dft", "energy_above_hull_meV_per_atom": 37}, "notes_on_the_results": {"notes": ["By their coarse meshes of k-points, the list's energies can be several meV off.", "The polarisation is averaged over about 0.1 eV, and is negative since it favours the minority spin.", "Spins are parallel out to 2.46 Å, and opposed in all of the Ni5–V pairs at 2.48 Å and in none of the Ni1–Ni3 pairs at 2.48 Å. That leaves out the Ni atoms with smaller moments.", "This is the lowest state found from 73 collinear starts. The list's distances and energies, per magnetic atom, are from rougher runs with fewer k-points, on the structure relaxed from parallel spins. With the two compared states relaxed and with the full k-points, the lowest of them no longer lies lower. Some spins of a parallel start turned over by themselves, so there is no relaxed parallel state to compare with. The atoms that count as magnetic here are all of the V and 6/7 of the Ni."]}}